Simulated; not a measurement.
{"formula": "NaScPo2", "space_group": "R-3m", "property": "a calculation that gave no result", "of": {"calculation": "an absorption spectrum with spin–orbit coupling", "settings": {"gap": "HSE06", "wavelength": 589, "thickness": 500}}, "method": {"name": "an absorption spectrum with spin–orbit coupling, for the crystal as relaxed in r²SCAN+rVV10", "program": "dft"}, "notes": ["The remaining notes are on the crystal's structure and ground state.", "Nearly all the compounds of Po from which the hull is built are copies of like elements' compounds, so a missing competing phase is likelier than usual.", "The ground state's two gaps alone don't show whether spin–orbit coupling has inverted the bands.", "Without spin–orbit coupling, the gap in r²SCAN+rVV10 of a compound of Pb, Bi or Po can be far wider than the real one, as it is in PbTe and Bi₂Te₃.", "With spin–orbit coupling a gap in r²SCAN+rVV10 is usually too narrow, unless the bands are inverted, so it needn't be nearer the real one than the gap without."], "structure": {"cell": {"a": 4.321, "c": 22.802}, "sites": [["Na", "3a", 0, 0, 0], ["Sc", "3b", 0, 0, 0.5], ["Po", "6c", 0, 0, 0.2416]], "relaxed_in": "r²SCAN+rVV10", "starting_structure": "a guess, made by putting other elements into another crystal's structure, with its cell estimated from like compounds, by learned potentials and a fit to DFT's volumes"}, "ground_state": {"method": "r²SCAN+rVV10", "program": "dft", "energy_above_hull_meV_per_atom": 0, "magnetic_order": "none"}, "notes_on_the_results": {"notes": ["With spin–orbit coupling r²SCAN's bands have no gap, against 0.76 eV without it, and a metal's spectrum with the coupling hasn't been set up here."]}, "run_times": {"this_calculation": ["r²SCAN single point, 2 runs (4 atoms): 6 s (81 k-points) and 11 s (392 k-points) on 4 vCPUs (Intel Xeon).", "r²SCAN single point with band energies, 2 runs (4 atoms, 196 k-points): 9 s (bands at 32 k-points) and 18 s (bands at 150 k-points) on 4 vCPUs (Intel Xeon).", "r²SCAN+SOC single point with band energies (4 atoms, 196 k-points, with a search for the band edges over many further k-points): 35 s on 16 vCPUs (Intel Xeon).", "Together these used 12 vCPU-minutes."]}}